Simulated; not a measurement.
{"formula": "DyNi2B2", "space_group": "C2/c", "property": "plasma frequency and Fermi velocity", "method": {"name": "r²SCAN", "program": "Our DFT code and BoltzTraP2 26.3.1", "known_error": "In our tests on 28 metals, its plasma frequencies missed the measured ones by 13% in the median and were mostly too high, most of all in the magnets Fe and FeSn, at 1.7 and 2.6 times the measured."}, "notes": ["BoltzTraP2 interpolated the bands from 462 irreducible k-points. The sums over the Fermi surface are at 300 K, without spin–orbit coupling. The plasma frequency is Drude's, unscreened. All electrons are taken to have one mean free path λ, which isn't calculated. Correlations that make electrons heavier are left out.", "The remaining notes are on the crystal's structure and ground state.", "Dy is calculated as trivalent, with its 4f electrons held in the core, so their moment and levels are left out. Its PAW file is pslibrary's, regenerated with an added f projector that was set by agreement with VASP."], "structure": {"cell": {"a": 8.361, "b": 5.254, "c": 6.798, "beta": 126.92}, "sites": [["Dy", "4e", 0, 0.1196, 0.25], ["Ni", "8f", 0.1253, 0.4054, 0.7002], ["B", "8f", 0.1707, 0.326, 0.0259]], "relaxed_in": "r²SCAN", "starting_structure": "a calculated one from the Materials Project"}, "values": {"plasma_frequency_eV": 3.48, "rms_fermi_velocity_1e5_m_per_s": 3.51, "resistivity_times_mean_free_path_1e-16_ohm_m2": 15.6, "lowest_plasma_frequency_eV": 2.66, "highest_plasma_frequency_eV": 4.02, "resistivity_times_mean_free_path_along_best_axis_1e-16_ohm_m2": 12.2, "resistivity_times_mean_free_path_along_worst_axis_1e-16_ohm_m2": 24.6}, "ground_state": {"method": "r²SCAN", "program": "our DFT code", "energy_above_hull_meV_per_atom": 0, "magnetic_order_without_4f_moments": "none"}, "notes_on_the_results": {"notes": ["The plasma frequency is 4.02 eV along b, 3.62 at 16° from a and 2.66 at 16° from the normal to the ab plane, with a root mean square of 3.48. On their own k-mesh, these sums have 0.45 states per eV and atom at the Fermi level.", "The resistivity times λ is 12.2 × 10⁻¹⁶ Ω m² along b, 14.3 at 13° from a and 24.6 at 13° from the normal to the ab plane, with a harmonic mean of 15.6."]}, "run_times": {"this_property": ["Our DFT code, r²SCAN single point with band energies, 3 runs (10 atoms, 384 k-points): from 11 s (bands at 320 k-points) to 13 s (bands at 462 k-points) on 16 vCPUs (AMD EPYC), summing to 36 s.", "BoltzTraP2, band interpolation and Boltzmann transport, 2 runs (10 atoms): 3 s (4 bands, 163 irreducible k-points) and 7 s (5 bands, 462 irreducible k-points) on 4 vCPUs (Intel Xeon).", "Together these used 10 vCPU-minutes."]}}